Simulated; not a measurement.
{"film": "amorphous TiO₂", "guest": "Ba", "charge": "+2", "method": "Plane-wave PAW DFT in our DFT code, at Γ, in fixed periodic cells with one added atom of the guest. Many starts were proposed by a learned potential, and r²SCAN found every structure here, with a cutoff of 330 eV, coarse grids and a held total spin. Energies are single points at those structures, with a free spin and the program's search for lower electronic states, in r²SCAN, r²SCAN+rVV10 and PBEsol at 570 eV, and in HSE06 and DD-PBE0 at 510 eV. (The cutoffs are smooth, and the program's warnings quote their upper ends, 10% higher.) Another method may prefer another site, spin or path than r²SCAN's. DD-PBE0 is PBE0 with 1/ε∞ of exact exchange, here 0.18. A full shell with a wide gap was tested for a magnetic state only in r²SCAN. There is no spin–orbit coupling, and no thermal or zero-point term. A cell's highest filled and lowest empty Kohn–Sham levels are given where they lie at the guest, shifted for its images, which can put them outside the gap.", "cells": "The film is modelled by 6 periodic cells, with no surface, which were chosen from 8 for a low energy and a wide gap. First the learned potential PET-MAD-S 1.6 quenched them from the melt at a median rate of about 50 K/ps, with springs to keep hot anions from pairing. r²SCAN, in an earlier build of our DFT code, then aged each by keeping whichever of over 100 local disturbances lowered it, and r²SCAN+rVV10 relaxed it to zero stress. This record uses 3 of them.", "check_against_measurements": "This film and charge haven't been checked. In the method's main check, which it missed, singly charged ions' barriers in SiO₂ and As₂Se₃ were about a quarter too low. Six looser comparisons were from 56% too low to 31% too high, and four disputed or doubtful measurements were missed by factors of 2 to 9.", "known_errors": "Cells' barriers scatter by a median 21% of their mean. A missed chain leaves a barrier too high, and a missed site too low. Searched twice as hard from another seed, 11 barriers under 2.8 eV moved by a mean of 7% (37% at worst). Higher ones are usually too high: 11 moved by a mean of 12% (39% at worst), mostly downwards. The RPA, at r²SCAN's structures, differed from 113 full shells' barriers by a mean of 4%, and VASP's r²SCAN from 14 barriers by 1%. In cells four times as large, 9 barriers at charge +1 moved by a mean of 1.4%, and 3 other saddles weren't found again. Real films have rarer and deeper traps, and other defects, than a few small cells do.", "film_alone": {"atoms_in_a_cell": {"O": 72, "Ti": 36}, "density_g_per_cm3": 3.83, "r²SCAN_permittivity_at_Γ_as_a_median_of_three_cells": {"static": 33.0, "optical": 5.44}, "gap_at_Γ_eV": {"r²SCAN": 3.01, "r²SCAN+rVV10": 3.01, "PBEsol": 2.63, "HSE06": 4.2, "DD-PBE0": 4.3}}, "definitions": "A cell's barrier is the highest top on the lowest chain of hops found that takes the guest from its lowest site to a site at least 10 Å away, and counts from the lowest site. The search, in r²SCAN, pulled the guest from the low sites in many directions, ran elastic bands between some of them, converged the saddles that mattered, and relaxed to both sides of each. The other methods were run only at the first site and r²SCAN's one or two highest tops, so they can miss their own highest. It's that atom's own barrier, with no field and no other defect. The charge is the whole cell's, and the barrier has no correction for its images. The film's strain energy is that of its atoms as they stand, with the guest taken away, over the untouched film. Its lasting change compares the last site with the first, each emptied and relaxed. Two of the film's atoms count as bonded up to 0.33 Å over their covalent radii's sum, unless both are Si, Ge, B or P and they share two or more N, O or C neighbours. A bond is listed as broken or made only if their distance also changes by over 0.5 Å, and a metal's contacts with metals, Si or Ge aren't listed.", "this_charge's_mean_energy_over_the_stablest_at_mid-gap_eV": {"r²SCAN": 0.0, "HSE06": 0.0}, "methods_spread_percent_of_r²SCAN's": 13, "methods_agree_on_the_cells'_order": true, "rates": {"about": "log₁₀ of the rate a second of such a move, from each method's mean barrier, with an assumed prefactor of 10¹³ a second, no field, and the film and the charge unchanged. An error of 0.2 eV is 1.5 powers of ten at 400 °C.", "100 °C": {"r²SCAN": -40.8, "r²SCAN+rVV10": -40.9, "PBEsol": -34.0, "HSE06": -40.1, "DD-PBE0": -39.5, "r²SCAN's_slowest_and_fastest_cells": [-45.4, -37.8]}, "400 °C": {"r²SCAN": -16.8, "r²SCAN+rVV10": -16.9, "PBEsol": -13.1, "HSE06": -16.4, "DD-PBE0": -16.1, "r²SCAN's_slowest_and_fastest_cells": [-19.4, -15.2]}}, "by_cell": {"cell 1": {"search": "4 paths that a learned potential proposed, 213 pulls and 10 bands met 90 sites and 23 converged saddles, in 10,085 force calls, of which the last 4,939 gained little or nothing.", "r²SCAN": {"lowest_site": {"film's_bonds_changed": {"broken": {"Ti–O": 1}, "made": {"Ti–O": 2}}, "guest's_Bader_charge_e": 1.65, "cell's_moment_μB": 0, "film's_strain_energy_eV": 1.33}, "highest_top": {"distance_from_the_lowest_site_Å": 8.5, "film's_bonds_changed_since_then": {"broken": {"Ti–O": 13}, "made": {"Ti–O": 18}}, "neighbours_Å": "O 2.43, O 2.48, O 2.58, O 2.60, O 2.62, O 2.76, O 2.83, O 3.12, O 3.13", "guest's_Bader_charge_e": 1.6, "cell's_moment_μB": 0, "film's_strain_energy_eV": 4.42}, "hops": [{"top_eV": 0.71, "neighbours_at_the_top_Å": "O 2.52, O 2.61, O 2.67, O 2.76, O 2.94, O 2.98, O 3.08, O 3.08, O 3.18", "next_site_eV": 0.46, "neighbours_there_Å": "O 2.53, O 2.60, O 2.71, O 2.76, O 2.92, O 2.94, O 2.99, O 3.04, O 3.29, O 3.33", "guest_moves_Å": 0.3, "film's_largest_move_Å": 1.2, "lesser_sites_passed": 1}, {"top_eV": 2.17, "next_site_eV": 1.93, "guest_moves_Å": 3.1, "film's_largest_move_Å": 1.2, "lesser_sites_passed": 1}, {"top_eV": 2.37, "neighbours_at_the_top_Å": "O 2.50, O 2.70, O 2.70, O 2.73, O 2.76, O 2.78, O 2.79, O 3.24, O 3.38, O 3.40", "next_site_eV": 1.95, "neighbours_there_Å": "O 2.63, O 2.72, O 2.74, O 2.77, O 2.83, O 2.84, O 2.89, O 2.94, O 2.96", "guest_moves_Å": 1.7, "film's_largest_move_Å": 1.8, "lesser_sites_passed": 1}, {"top_eV": 2.75, "neighbours_at_the_top_Å": "O 2.42, O 2.52, O 2.53, O 2.65, O 2.69, O 2.75, O 3.04, O 3.28", "next_site_eV": 2.35, "neighbours_there_Å": "O 2.44, O 2.55, O 2.60, O 2.65, O 2.67, O 2.75, O 2.90, O 3.10, O 3.11", "guest_moves_Å": 1.7, "film's_largest_move_Å": 1.5}, {"top_eV": 4.11, "neighbours_at_the_top_Å": "O 2.40, O 2.48, O 2.54, O 2.57, O 2.64, O 2.66, O 2.88, O 3.10", "next_site_eV": 3.82, "neighbours_there_Å": "O 2.44, O 2.48, O 2.52, O 2.54, O 2.61, O 2.69, O 2.86, O 2.87", "guest_moves_Å": 1.4, "film's_largest_move_Å": 1.7, "lesser_sites_passed": 2}, {"top_eV": 4.33, "neighbours_at_the_top_Å": "O 2.43, O 2.48, O 2.58, O 2.60, O 2.62, O 2.76, O 2.83, O 3.12, O 3.13", "next_site_eV": 1.19, "neighbours_there_Å": "O 2.53, O 2.58, O 2.65, O 2.71, O 2.74, O 2.87, O 2.96, O 3.14, O 3.27, O 3.41", "guest_moves_Å": 3.9, "film's_largest_move_Å": 1.1}], "film's_bonds_changed_at_the_end": {"broken": {"Ti–O": 11}, "made": {"Ti–O": 19}}, "lasting_change_in_the_film_eV": 1.62}}, "cell 2": {"search": "3 paths that a learned potential proposed, 232 pulls and 9 bands met 81 sites and 17 converged saddles, in 8,911 force calls, of which the last 4,906 gained little or nothing.", "r²SCAN": {"lowest_site": {"film's_bonds_changed": {"broken": {"Ti–O": 2}, "made": {"Ti–O": 1}}, "neighbours_Å": "O 2.60, O 2.73, O 2.75, O 2.77, O 2.78, O 2.81, O 2.82, O 2.89, O 3.24", "guest's_Bader_charge_e": 1.63, "cell's_moment_μB": 0, "film's_strain_energy_eV": 1.2}, "highest_top": {"distance_from_the_lowest_site_Å": 3.5, "film's_bonds_changed_since_then": {"broken": {"Ti–O": 8}, "made": {"Ti–O": 7}}, "neighbours_Å": "O 2.44, O 2.55, O 2.55, O 2.73, O 2.79, O 2.87, O 2.89, O 3.22", "guest's_Bader_charge_e": 1.64, "cell's_moment_μB": 0, "film's_strain_energy_eV": 5.32}, "hops": [{"top_eV": 0.26, "neighbours_at_the_top_Å": "O 2.62, O 2.64, O 2.67, O 2.70, O 2.75, O 2.89, O 3.04, O 3.25, O 3.40", "next_site_eV": 0.0, "neighbours_there_Å": "O 2.65, O 2.65, O 2.67, O 2.70, O 2.71, O 2.92, O 3.03, O 3.30, O 3.34", "guest_moves_Å": 1.7, "film's_largest_move_Å": 1.1, "lesser_sites_passed": 1}, {"top_eV": 3.86, "neighbours_at_the_top_Å": "O 2.44, O 2.55, O 2.55, O 2.73, O 2.79, O 2.87, O 2.89, O 3.22", "next_site_eV": 0.78, "neighbours_there_Å": "O 2.45, O 2.55, O 2.56, O 2.64, O 2.71, O 2.73, O 2.81, O 2.90, O 3.09, O 3.29, O 3.30", "guest_moves_Å": 6.6, "film's_largest_move_Å": 1.0, "lesser_sites_passed": 3}, {"top_eV": 2.55, "next_site_eV": 2.15, "neighbours_there_Å": "O 2.53, O 2.53, O 2.57, O 2.70, O 2.72, O 2.73, O 2.74, O 2.94, O 3.08, O 3.15", "guest_moves_Å": 3.4, "film's_largest_move_Å": 1.0, "lesser_sites_passed": 1}, {"top_eV": 3.09, "neighbours_at_the_top_Å": "O 2.56, O 2.57, O 2.60, O 2.62, O 2.68, O 2.71, O 2.89, O 2.94, O 3.05, O 3.17, O 3.22", "next_site_eV": 2.77, "neighbours_there_Å": "O 2.60, O 2.62, O 2.65, O 2.67, O 2.71, O 2.72, O 2.93, O 2.96, O 3.07, O 3.17, O 3.28", "guest_moves_Å": 0.6, "film's_largest_move_Å": 1.1, "lesser_sites_passed": 2}, {"top_eV": 3.03, "neighbours_at_the_top_Å": "O 2.58, O 2.61, O 2.62, O 2.65, O 2.70, O 2.71, O 2.96, O 3.02, O 3.07, O 3.21, O 3.22", "next_site_eV": 2.5, "neighbours_there_Å": "O 2.53, O 2.56, O 2.57, O 2.63, O 2.76, O 2.78, O 2.94, O 3.02, O 3.05, O 3.07, O 3.27", "guest_moves_Å": 0.1, "film's_largest_move_Å": 0.9, "lesser_sites_passed": 1}, {"top_eV": 3.37, "neighbours_at_the_top_Å": "O 2.49, O 2.56, O 2.60, O 2.65, O 2.66, O 2.71, O 2.76, O 3.40", "next_site_eV": 2.79, "neighbours_there_Å": "O 2.53, O 2.56, O 2.56, O 2.58, O 2.68, O 2.74, O 2.80, O 2.96, O 3.06", "guest_moves_Å": 2.3, "film's_largest_move_Å": 1.2}], "film's_bonds_changed_at_the_end": {"broken": {"Ti–O": 12}, "made": {"Ti–O": 12}}, "lasting_change_in_the_film_eV": 1.05}}}, "doubts": ["Some of these results are doubtful; see the notes after them."], "notes_on_the_results": {"doubts": ["In cell 1 the guest leaves the film damaged, so a lower way probably exists, which may be a collective one.", "In cell 2 the guest leaves the film damaged, so a lower way probably exists, which may be a collective one."]}, "run_times": ["further relaxations at one charge, in r²SCAN at the searches' cutoff, in our DFT code, 3 runs (109 atoms): 68 to 83 s each on one H100.", "a stretch of the search for hops, in r²SCAN at the searches' cutoff, in our DFT code, 9 runs (109 atoms): 309 to 2,244 s each on one H100.", "searches for saddles and their ends with a learned potential, and not DFT, 8 runs (109 atoms): 422 to 956 s each on one shared H100.", "saddles from proposed paths, in r²SCAN at the searches' cutoff, in our DFT code, 3 runs (109 atoms): 83 to 123 s each on one H100.", "single points in r²SCAN, with the search for lower states, in our DFT code, 13 runs (108 to 109 atoms): 150 to 649 s each on 8 vCPUs (AMD EPYC 9755).", "single points in r²SCAN, then r²SCAN+rVV10, then PBEsol, with the search for lower states, in our DFT code, 7 runs (109 atoms): 132 to 228 s each on 8 vCPUs (AMD EPYC 9755).", "single points in HSE06, then DD-PBE0, with the search for lower states, in our DFT code, 7 runs (109 atoms): 15 to 22 s each on one H100.", "relaxations of the film with the guest taken out, in r²SCAN at the searches' cutoff, in our DFT code, 4 runs (108 atoms): 208 to 690 s each on 4 vCPUs (AMD EPYC 9755)."]}